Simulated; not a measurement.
{"formula": "NaTiVF6", "space_group": "C2/c", "property": "orbital make-up of the electronic states", "method": {"name": "r²SCAN+U (U = 1.4 eV on Ti and 1 eV on V), with Löwdin's projections of the states", "program": "our DFT code", "known_error": "In our tests on eleven compounds of Cr to Ni, VASP's U, which acts on other orbitals than our DFT code's, gave the d states 1 to 9 points more of the valence edge, in one made the lowest empty state another band's, and moved the d states' centre up by up to 0.4 eV and the anion's p down by up to 0.6 in the five where those were compared, while another choice of orbitals often changes a share by 10 to 60% of itself."}, "notes": ["Our DFT code projects the states on free atoms' orbitals, made orthogonal by Löwdin's method, and our own script averages over energy, so counts and shares are approximate.", "A shell's centre is the mean energy of the middle 80% of its filled states, over all its element's atoms, and its marks are the means around their 10% and 90% points. Its count includes its share of the bonds, so a formally empty shell has one too.", "What a shell has below the lowest energy that is counted, as in the 2s bands of N, O and F, is left out, so its count can be short.", "Energies are from the valence-band top, and states are counted down to −12 eV. A shell may have gaps between its marks, so its centre is a mean and needn't be a level. Weight in a distant band can pull a mark far out, and the centre too.", "The U lowers the filled states of the shell that it acts on and raises the empty ones, so these figures depend on its size.", "The shares of the highest filled and the lowest empty state are means over any states that are degenerate with them. Those within 0.3 eV can differ, since a flatter band nearby can outweigh that state.", "The rest of the states lies in shells that aren't named, such as most elements' outer s, or in no orbital, as between the atoms. Most metals' empty p shells aren't projected on, so their neighbours' counts and shares take in part of that weight.", "The remaining notes are on the crystal's structure and ground state.", "The crystal's structure is within 0.1 Å of space group P-31c.", "In our tests on five chlorides and bromides, the gap in r²SCAN with a U was up to 1.5 eV too narrow. We have tested no fluoride, whose gap may be several eV too narrow.", "r²SCAN+U can choose the wrong magnetic order, or give one to a crystal that really has none.", "With a U, an order of the d orbitals can distort a crystal far more than it really does."], "caution": "The crystal's structure or ground state is in some doubt; see the notes after the results.", "values": {"filled_shells": {"Ti 3d": {"electrons_per_atom": 1.9, "centre_eV": -4.13, "lower_mark_eV": -7.4, "upper_mark_eV": -0.6}, "V 3d": {"electrons_per_atom": 3.4, "centre_eV": -0.74, "lower_mark_eV": -6.6, "upper_mark_eV": 0.0}, "F 2p": {"electrons_per_atom": 5.7, "centre_eV": -6.25, "lower_mark_eV": -7.3, "upper_mark_eV": -5.3}}, "shares_within_0.3_eV_of_the_valence_band_top_percent": {"V 3d": 91, "F 2p": 7, "the rest": 1}, "shares_within_0.3_eV_of_the_conduction_band_bottom_percent": {"Ti 3d": 89, "F 2p": 9, "the rest": 2}, "shares_of_the_highest_filled_state_percent": {"V 3d": 92, "F 2p": 6, "the rest": 1}, "shares_of_the_lowest_empty_state_percent": {"Ti 3d": 89, "F 2p": 9, "V 3d": 1, "the rest": 2}, "other_spins_edge_below_the_valence_band_top_eV": 0.55, "other_spins_edge_above_the_conduction_band_bottom_eV": 0.63, "top_and_bottom_have_opposite_spins": true}, "structure": {"cell": {"a": 5.394, "b": 9.384, "c": 9.399, "beta": 90.25}, "sites": [["Na", "4a", 0, 0, 0], ["Ti", "4e", 0, 0.3339, 0.25], ["V", "4e", 0, 0.6691, 0.25], ["F", "8f", 0.1435, 0.4937, 0.3602], ["F", "8f", 0.1642, 0.181, 0.3601], ["F", "8f", 0.1846, 0.1732, 0.8632]], "relaxed_in": "r²SCAN+U (U = 1.4 eV on Ti and 1 eV on V)", "starting_structure": "a calculated one from the Alexandria database"}, "ground_state": {"method": "r²SCAN+U", "program": "our DFT code", "energy_above_hull_meV_per_atom": 38, "magnetic_order": "ferrimagnetic", "kind_of_order_is_decided_in_this_method": false}, "notes_on_the_results": {"notes": ["The remaining notes are on the crystal's structure and ground state.", "The crystal's relaxation began in space group P-31c with 18 atoms in the primitive cell, and didn't keep that symmetry.", "The magnetic order is undecided, since the lowest states are too close to rank with confidence.", "The electrons with a U may settle in several states, and this is the lowest that a search found in this cell."]}, "run_times": {"this_property": ["Our DFT code, r²SCAN+U single point with density of states (18 atoms, 108 k-points, 864-point k-mesh for the density of states, spin-polarised): 1.7 min on 16 vCPUs (Intel Xeon)."]}}